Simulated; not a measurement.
{"formula": "Pt9In2Sn", "space_group": "P4/mmm", "property": "plasma frequency and Fermi velocity", "method": {"name": "r²SCAN", "program": "The DFT code and BoltzTraP2 26.3.1", "known_error": "In our tests on 28 metals, its plasma frequencies missed the measured ones by 13% in the median and were mostly too high, most of all in the magnets Fe and FeSn, at 1.7 and 2.6 times the measured."}, "notes": ["BoltzTraP2 interpolated the bands from 1734 irreducible k-points. The sums over the Fermi surface are at 300 K, without spin–orbit coupling. The plasma frequency is Drude's, unscreened. All electrons are taken to have one mean free path λ, which isn't calculated. Correlations that make electrons heavier are left out."], "caution": "The crystal's structure or ground state is in some doubt; see the notes after the results.", "structure": {"cell": {"a": 4.016, "c": 12.052}, "sites": [["Pt", "1a", 0, 0, 0], ["Pt", "2e", 0, 0.5, 0.5], ["Pt", "2g", 0, 0, 0.3329], ["Pt", "4i", 0, 0.5, 0.1666], ["In", "2h", 0.5, 0.5, 0.3349], ["Sn", "1c", 0.5, 0.5, 0]], "relaxed_in": "r²SCAN", "starting_structure": "a calculated one from the Alexandria database"}, "values": {"plasma_frequency_eV": 3.4, "rms_fermi_velocity_1e5_m_per_s": 3.28, "resistivity_times_mean_free_path_1e-16_ohm_m2": 15.2, "lowest_plasma_frequency_eV": 3.16, "highest_plasma_frequency_eV": 3.51, "resistivity_times_mean_free_path_along_best_axis_1e-16_ohm_m2": 14.3, "resistivity_times_mean_free_path_along_worst_axis_1e-16_ohm_m2": 17.3}, "ground_state": {"method": "r²SCAN", "program": "dft", "energy_above_hull_meV_per_atom": 2, "magnetic_order": "none"}, "notes_on_the_results": {"notes": ["The plasma frequency is 3.51 eV in the ab plane and 3.16 along c, with a root mean square of 3.40. On their own k-mesh, these sums have 0.67 states per eV and atom at the Fermi level.", "The resistivity times λ is 14.3 × 10⁻¹⁶ Ω m² in the ab plane and 17.3 along c, with a harmonic mean of 15.2.", "The remaining notes are on the crystal's structure and ground state.", "Spin–orbit coupling takes the ground state's density of states at the Fermi level from 0.65 to 0.47 per eV per atom. So large a change may come from a sharp peak, and is then unreliable."]}, "run_times": {"this_property": ["r²SCAN single point with band energies (12 atoms, 256 k-points, bands at 50 k-points): 27 s on 4 vCPUs (AMD EPYC).", "r²SCAN single point with band energies, 9 runs (12 atoms, 256 k-points): from 12 s (bands at 115 k-points) to 32 s (bands at 867 k-points) on 16 vCPUs (AMD EPYC), summing to 3.6 min.", "BoltzTraP2, band interpolation and Boltzmann transport, 5 runs (12 atoms, 9 bands): from 3 s (270 irreducible k-points) to 27 s (1,734 irreducible k-points) on 4 vCPUs (AMD EPYC), summing to 43 s.", "Together these used 63 vCPU-minutes."]}}